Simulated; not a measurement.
{"formula": "Sr2AgF8", "space_group": "Immm", "property": "magnetic ground state among collinear orders", "method": {"name": "r²SCAN", "program": "dft", "known_error": "On insulators without a U in our tests, it told rightly whether a magnet has a net moment or is an antiferromagnet in 124 of 135, missed measured ordered moments by 0.4 μB on average, and gave an order to 9 of 22 that really have none. Its competing phases and elements may have used any of our builds. Put on one zero, their energies agreed within 0.13 meV per atom in nine of ten, but about one magnetic run in fifty ended in another state."}, "notes": ["The moments are spins alone, and a site's is that within a sphere whose radius is about 0.4 of its atom's shortest bond.", "A label such as F1 counts that element's sites, in the structure's order.", "Where the moments lie on non-metals, the gap in r²SCAN can be far narrower than a hybrid functional's."], "caution": "Some of these results are doubtful; see the notes after them.", "values": {"magnetic_order": "antiferromagnetic", "kind_of_order_is_decided_in_this_method": true, "net_moment_μB_per_formula_unit": 0.0, "site_moments_μB": {"F1": [0.46, -0.46]}, "list_of_orders": [{"order": "the ground state's order (spins opposed in none of the F1–F1 pairs at 3.14 Å, all at 4.44 Å, half at 6.76 Å and all at 6.79 Å)", "energy_meV_per_magnetic_atom": -2.1}, {"order": "spins opposed in none of the F1–F1 pairs at 3.14 Å, none at 4.44 Å, all at 6.76 Å and none at 6.79 Å", "energy_meV_per_magnetic_atom": 0.0}, {"order": "parallel spins", "energy_meV_per_magnetic_atom": 0}, {"order": "spins opposed in all of the F1–F1 pairs at 3.14 Å, all at 4.44 Å, half at 6.76 Å and none at 6.79 Å", "energy_meV_per_magnetic_atom": 0.2}]}, "structure": {"cell": {"a": 4.442, "b": 5.129, "c": 12.724}, "sites": [["Ag", "2a", 0, 0, 0], ["Sr", "4i", 0, 0, 0.3171], ["F", "4h", 0, 0.1942, 0.5], ["F", "4j", 0.5, 0, 0.2148], ["F", "8l", 0, 0.2471, 0.1154]], "relaxed_in": "r²SCAN", "starting_structure": "a calculated one from the Alexandria database"}, "ground_state": {"method": "r²SCAN", "program": "dft", "energy_above_hull_meV_per_atom": 40}, "notes_on_the_results": {"notes": ["By their coarse meshes of k-points, the list's energies can be several meV off.", "Spins are parallel out to 3.14 Å, and opposed in all of the F1–F1 pairs at 4.44 Å and in all at 4.87 Å. The spins form alternating (101) layers, 4.2 Å apart.", "This is the lowest state found from 11 collinear starts. The list's distances and energies, per magnetic atom, are from rougher runs with fewer k-points, on the structure relaxed from parallel spins. With the full k-points, and relaxed only where that promised a gain, this state lies 2.1 meV per magnetic atom below parallel spins. Relaxing this order promised next to no gain, so its structure is the one to which the parallel start relaxed. The list leaves out further states, from +0.9 up. The atoms that count as magnetic here are 1/4 of the F."]}}